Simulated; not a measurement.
{"formula": "Re2Al", "space_group": "I4/mmm", "property": "relaxed structure and ground state", "method": {"name": "MS2", "program": "VASP 6.6.1", "in_general": "The crystal is relaxed with density functional theory in VASP, a plane-wave PAW code, using MS2, a meta-GGA functional, with spin. DFT starts from a learned potential's guess (PET-MAD or PET-OMat) where that lies near the starting structure, and from the starting structure too where the guess goes far. A few collinear magnetic orders are tried wherever a moment survives, and the relaxation keeps the starting symmetry unless such an order lowers it. All this is at 0 K, for perfectly ordered crystals, without zero-point energy, spin–orbit coupling, a Hubbard U or long-range dispersion forces. VASP gives the energies, forces and stresses, and our own optimiser moves the atoms and the cell, with the stress corrected for the finite cutoff. In our tests, runs on one structure settled in states up to 0.17 eV per atom apart, and volumes were up to 8% too small."}, "values": {"volume_Å3_per_atom": 14.03, "density_g_per_cm3": 15.75, "formation_energy_eV_per_atom": -0.251, "band_gap_eV": 0.0, "magnetic_order": "none"}, "structure": {"cell": {"a": 2.968, "c": 9.557}, "sites": [["Re", "4e", 0, 0, 0.3306], ["Al", "2a", 0, 0, 0]], "relaxed_in": "MS2", "starting_structure": "a calculated one from the Materials Project", "before_relaxation": {"space_group": "I4/mmm", "cell": {"a": 2.994, "c": 9.54}, "sites": [["Re", "4e", 0, 0, 0.331], ["Al", "2a", 0, 0, 0]]}}, "notes_on_the_results": {"notes": ["Relaxed Re₂Al: space group I4/mmm, 3 atoms in the primitive cell, 14.03 Å³ per atom, 15.75 g/cm³", "Neighbours: Re has 9 Re (4 at 2.60, 4 at 2.97 and 1 at 3.24 Å) and 4 Al at 2.65 Å [1 more Al at 3.16 Å]. Al has 8 Re at 2.65 Å and 4 Al at 2.97 Å.", "Formation energy: −0.251 eV per atom, from hcp Re (space group P6_3/mmc) and fcc Al (space group Fm-3m).", "Magnetism: no moments. No lower state came from starting with parallel or opposed spins.", "Band gap (MS2): none, so it is a metal. The density of states at the Fermi level, averaged over about 0.1 eV, is 0.45 per eV per atom."]}, "run_times": {"this_calculation": ["VASP, MS2 single point, 8 runs (light settings): from 24 s (3 atoms, 576 k-points) to 14 min (6 atoms, 288 k-points, spin-polarised) on 4 vCPUs, summing to 43 min.", "The learned potential PET-OMat, finite-difference Hessian to precondition DFT's relaxation, 2 runs (3 atoms): 7 to 8 s each on 4 vCPUs (Intel Xeon).", "VASP, MS2 relaxation (3 atoms, 512 k-points, 3 steps): 2.1 min on 4 vCPUs (Intel Xeon).", "VASP, MS2 relaxation (3 atoms, 2,700 k-points, 4 steps): 2.5 min on 16 vCPUs (AMD EPYC).", "VASP, MS2 single point with band energies (3 atoms, 1,125 k-points, bands at 256 k-points): 84 s on 4 vCPUs (Intel Xeon).", "Together these used 3.8 vCPU-hours."]}}